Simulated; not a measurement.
{"formula": "Mo3Te4Se2", "space_group": "P3m1", "property": "second-order optical susceptibility", "method": {"name": "r²SCAN perturbation theory to third order, for the electrons at low frequency with the ions held, on the structure from r²SCAN+rVV10", "program": "The DFT code, with our own scripts for the figures over directions", "known_error": "The error of these figures isn't known, since our tests against measurement counted no such run."}, "notes": ["The response has local fields but no excitons, and keeps r²SCAN's own gap, which is about 0.7 eV on its k-mesh, though a mesh can miss the band edges.", "The values leave out spin–orbit coupling."], "caution": "Some of these results are doubtful; see the notes after them.", "values": {"powder_d_pm_per_V": null, "largest_d_with_pump_and_harmonic_polarised_alike_pm_per_V": null}, "structure": {"cell": {"a": 3.457, "c": 21.417}, "sites": [["Mo", "1a", 0, 0, 0], ["Mo", "1a", 0, 0, 0.3479], ["Mo", "1b", "1/3", "2/3", 0.6648], ["Te", "1a", 0, 0, 0.5795], ["Te", "1a", 0, 0, 0.7501], ["Te", "1b", "1/3", "2/3", 0.0853], ["Te", "1b", "1/3", "2/3", 0.9147], ["Se", "1b", "1/3", "2/3", 0.2728], ["Se", "1b", "1/3", "2/3", 0.4232]], "relaxed_in": "r²SCAN+rVV10", "starting_structure": "a calculated one from the Alexandria database"}, "ground_state": {"method": "r²SCAN+rVV10", "program": "dft", "energy_above_hull_meV_per_atom": 38, "magnetic_order": "none"}, "notes_on_the_results": {"notes": ["This run failed a check, so its figures are only in these notes, as calculated, and aren't given as values. In r²SCAN+rVV10 the least direct gap is only 0.38 eV, under our limit of 0.7 eV, below which a response of third order depends strongly on the gap, and may not be converged.", "d = χ⁽²⁾/2 in pm/V, with x along a and z along c: d₃₃ = −46.0, d₂₂ = −10.7, d₃₁ = +10.4, and symmetry gives the rest.", "Kurtz and Perry's root mean square over orientations, as for a powder, is 20.6 pm/V. With the pump and its harmonic polarised alike, d reaches 46.0 pm/V, along c.", "The electrons' refractive index at low frequency is 4.223 for light polarised across c and 2.621 along it. Miller's ratio, the powder's d over the cube of the mean susceptibility of 13.2, is 0.009 pm/V. The run bounds its own numerical error at 0.06 pm/V in an entry of d.", "The remaining notes are on the crystal's structure and ground state.", "In a separate calculation of its elastic constants at 0 K, a strain lowered the structure's energy, so it came out mechanically unstable. These values are for it undistorted.", "In r²SCAN+rVV10, a gap as narrow as this crystal's is often half the real one, or less."]}, "run_times": {"this_property": ["r²SCAN DFPT Raman tensors and χ⁽²⁾ with their ground state (9 atoms, 98 k-points, 675-point k-mesh for the density and further k-points of its own for the field's response): 8.2 min on 16 vCPUs (Intel Xeon)."]}}